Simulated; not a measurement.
{"formula": "MgCdTe2", "space_group": "I-42d", "property": "doping limits", "method": {"name": "r²SCAN+rVV10 supercells of the charged native defects, at one k-point, corrected for their size, and set against HSE06's band edges", "program": "VASP 6.6.1, with our DFT code for the band edges and the permittivity, and pydefect 0.10.1 for the correction", "known_error": "Where two crystals' limits differed by 0.75 eV or more, the one with the lower value had reached the higher measured carrier density in 26 of 26 p-type pairs, mostly against three oxides, and 36 of 47 n-type ones, and in wide gaps the limits can be too hopeful by 0.7 eV or more."}, "notes": ["The limits are from vacancies of Mg, Cd and Te; interstitial Mg, Cd and Te; the antisites Te on Mg, Te on Cd, Mg on Te and Cd on Te. Net charges are in brackets, with any spin. With its electrons paired, each is taken at its usual charges, or, if it has none, at growing charges of both signs, up to one that is too great for it, and beyond 4 only as far as its ions' full charges lead. Unpaired electrons are tried where one of those states has a level for them. A listed state needn't be the defect's stable one anywhere in the gap, and at a high charge may include carriers that the host traps beside it. The supercell has 48 atoms, and its images lie 12.1 Å apart. There, at one mean-value k-point, away from Γ, VASP relaxed 54 defect structures with PBEsol, and then, with r²SCAN+rVV10, each defect's best at each charge that it held. A relaxation stops, often at its first step in the second functional, once it is predicted to gain under 4 meV more in the first or 8 meV in the second, and that gain is counted. One that runs out of steps may have up to 50 meV left. The size correction (after Kumagai and Oba) uses a static permittivity of 8.6 to 8.7 by axis.", "A limit is the Fermi level at which the first of these native defects costs nothing, and says nothing of whether a dopant dissolves or is shallow.", "The remaining notes are on the crystal's structure and ground state.", "The gap in r²SCAN+rVV10 is typically 20 to 30% too narrow, by our tests.", "With spin–orbit coupling a gap in r²SCAN+rVV10 is usually too narrow, so it needn't be nearer the real one than the gap without."], "caution": "Some of these results are doubtful; see the notes after them.", "structure": {"cell": {"a": 6.471, "c": 12.977}, "sites": [["Mg", "4a", 0, 0, 0], ["Cd", "4b", 0, 0, 0.5], ["Te", "8d", 0.2441, 0.25, 0.125]], "relaxed_in": "r²SCAN+rVV10", "starting_structure": "a calculated one from the Materials Project"}, "values": {"host_band_gap_eV": 2.45, "p_type_limit_above_valence_band_eV": 0.11, "n_type_limit_below_conduction_band_eV": 0.09, "growth_for_these_limits": "the best for each doping"}, "ground_state": {"method": "r²SCAN+rVV10", "program": "our DFT code", "energy_above_hull_meV_per_atom": 3, "magnetic_order": "none"}, "notes_on_the_results": {"notes": ["Aligned by the mean electrostatic potential, HSE06's valence-band top lies 0.25 eV below r²SCAN+rVV10's, and its conduction-band bottom 0.09 eV above r²SCAN+rVV10's, whose gap is 2.11 eV with the supercell's settings. These values leave out spin–orbit coupling, which narrows the ground state's gap by 0.26 eV. The chemical potentials are bounded by the crystal's competing phases, calculated in our DFT code with r²SCAN+rVV10 at 0 K. Any lower form of its own formula is ignored. These energies put the crystal 3 meV per atom above its competing phases of other formulas, which is within the functional's error, so it is taken as level with them, which narrows the chemical potentials' range or fixes them.", "p-type limit: 0.11 eV, counted from the valence-band top into the gap. With the Fermi level there, interstitial Mg (2+) costs nothing. The mean of this limit and that from DD-RSH-CAM's edge is too near zero to tell whether p-type doping is hindered. This is with chemical potentials, counted from the elements at 0 K, of −1.97 eV for Mg, −0.95 eV for Cd and −0.09 eV for Te, in equilibrium with solid CdTe from the Materials Project, solid MgTe from the Materials Project and solid MgTe₂ from the Materials Project.", "In that growth, with the Fermi level at the valence-band top, the formation energies, in the order in which the donors would pin it, are −0.22 eV for interstitial Mg (2+), 0.00 eV for interstitial Cd (2+), 0.53 eV for Te on Mg (2+), 0.66 eV for Te on Cd (2+), 0.92 eV for the Te vacancy (2+), 2.40 eV for Mg on Te (4+), 2.45 eV for Cd on Te (4+), 2.35 eV for Cd on Te (3+, spin 1/2), 2.67 eV for Mg on Te (3+, spin 1/2), 0.91 eV for Te on Mg (+, spin 1/2), 0.94 eV for Te on Cd (+, spin 1/2), 2.11 eV for Cd on Te (2+), 2.85 eV for Mg on Te (2+), 1.59 eV for interstitial Cd (+, spin 1/2), 2.15 eV for interstitial Mg (+, spin 1/2), 3.01 eV for the Te vacancy (+, spin 1/2), 3.28 eV for Cd on Te (+, spin 1/2) and 4.45 eV for Mg on Te (+, spin 1/2). Where a defect costs more at a greater charge, by these energies it never takes that charge with the Fermi level in the gap. Interstitial Mg (2+) has 4 Te at 2.79 Å, 3 Cd at 3.38 Å and 1 Mg at 3.40 Å.", "n-type limit: 0.09 eV, counted from the conduction-band bottom into the gap. With the Fermi level there, the Mg vacancy (2−) costs nothing. The mean of this limit and that from DD-RSH-CAM's edge is too near zero to tell whether n-type doping is hindered. This is with chemical potentials, counted from the elements at 0 K, of −1.03 eV for Mg, 0.00 eV for Cd and −1.03 eV for Te, in equilibrium with elemental Cd, solid CdTe from the Materials Project and solid MgTe from the Materials Project.", "In that growth, with the Fermi level at the conduction-band bottom, the formation energies, in the order in which the acceptors would pin it, are −0.19 eV for the Mg vacancy (2−), −0.09 eV for the Cd vacancy (2−), 1.55 eV for the Te vacancy (2−), 3.26 eV for Cd on Te (3−, spin 1/2), 4.46 eV for Cd on Te (4−), 2.39 eV for Cd on Te (2−), 1.30 eV for the Mg vacancy (−, spin 1/2), 5.34 eV for Mg on Te (4−), 4.25 eV for Mg on Te (3−, spin 1/2), 3.33 eV for Mg on Te (2−), 1.69 eV for the Cd vacancy (−, spin 1/2), 1.89 eV for the Te vacancy (−, spin 1/2), 2.25 eV for Cd on Te (−, spin 1/2), 2.61 eV for interstitial Te (−, spin 1/2) and 3.10 eV for Mg on Te (−, spin 1/2). Where a defect costs more at a greater charge, by these energies it never takes that charge with the Fermi level in the gap. For interstitial Te (2−) and interstitial Te (3−) there is only a rough estimate from PBEsol, by which each would pin the Fermi level later. Around the Mg vacancy (2−), its 4 nearest Te (at first 2.78 Å away) move about 0.25 Å inwards.", "HSE06 often falls short in a gap this wide. DD-RSH-CAM, a hybrid whose exact exchange follows the crystal's screening in r²SCAN, puts the band edges 3.0 eV apart, by our DFT code and without spin–orbit coupling. With its edges in place of HSE06's, the same defects would give a p-type limit of 0.34 eV and an n-type limit of 0.40 eV. In our tests on four oxides and nitrides, published n-type limits lay within about 0.2 eV of DD-RSH-CAM's, and three p-type ones between the two hybrids'.", "Te on Mg (4+), Te on Mg (3+), Te on Cd (4+) and Te on Cd (3+) are left out, since each doesn't hold that charge here, and takes electrons from the valence band or from distant atoms. Whether a defect holds a charge was tested only in PBEsol or r²SCAN, so a state that is left out might be held with the Fermi level between r²SCAN's band edge and HSE06's. The p-type limit lies beyond r²SCAN's own band edge, so such a state could pin the Fermi level sooner. A hole or an electron in a wide orbital that is made of a band's own states is taken to move with that band's edge from r²SCAN to HSE06. The formation energies above include that change, which is 0.09 eV for interstitial Mg (+, spin 1/2) and 0.25 eV for the Cd vacancy (−, spin 1/2)."]}, "run_times": {"this_property": ["Our DFT code, r²SCAN single point, 2 runs (8 atoms): 8 s (32 k-points) and 11 s (147 k-points) on 4 vCPUs (AMD EPYC).", "Our DFT code, r²SCAN single point with band energies, 3 runs (8 atoms): from 6 s (32 k-points, bands at 3 k-points) to 11 s (32 k-points, bands at 39 k-points) on 4 vCPUs (AMD EPYC), summing to 27 s.", "Our DFT code, HSE06 single point (8 atoms, 32 k-points): 25 s on 16 vCPUs (AMD EPYC).", "Our DFT code, r²SCAN DFPT Γ-point phonons, permittivity and Born charges with their ground state (8 atoms, 75 k-points, further k-points of its own for the field's response): 50 s on 16 vCPUs (AMD EPYC).", "pydefect, finite-size charge corrections, 88 runs: 2 to 3 s each on 4 vCPUs, summing to 3.1 min.", "Our DFT code, r²SCAN DFPT permittivity and Born charges with their ground state (8 atoms, 75 k-points, further k-points of its own for the field's response): 31 s on 16 vCPUs (AMD EPYC).", "Our DFT code, RPA@r²SCAN dielectric matrix at one q-point with its ground state (8 atoms, 4 k-points, 1,134 empty bands, 150 eV screening cutoff): 51 s on 16 vCPUs (AMD EPYC).", "Our DFT code, DD-RSH-CAM single point (8 atoms, 32 k-points): 48 s on 16 vCPUs (AMD EPYC).", "Its runs, timed or not, include those on the perfect crystal, and any on an element, but not those behind its hull of competing phases."]}}